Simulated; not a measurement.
{"formula": "V2Ru2Ge", "space_group": "R-3m", "property": "Mössbauer parameters", "of": {"nucleus": "99Ru"}, "method": {"name": "r²SCAN", "program": "dft", "known_error": "In our tests its isomer shifts missed 11 measured ones by 0.06 mm/s on average, of a range of 1.9."}, "notes": ["The parameters are for atoms at rest. Velocities are for the γ ray of 89.4 keV. The coupling is eQVzz, for the excited level's tabulated quadrupole moment Q of +231 mb (Stone, IAEA, INDC(NDS)-0833, 2021).", "The isomer shift is against Ru metal, from the density at the nucleus by a straight line that is fitted to the measured shifts of 11 sites. Four of those are complex ions, which we calculated in salts of our own choice. We haven't compared this nucleus's calculated couplings with measured ones."], "structure": {"cell": {"a": 4.165, "c": 13.235}, "sites": [["V", "6c", 0, 0, 0.2013], ["Ru", "6c", 0, 0, 0.3987], ["Ge", "3a", 0, 0, 0]], "relaxed_in": "r²SCAN", "starting_structure": "a calculated one from the Alexandria database"}, "values": {"sites": {"Ru": {"isomer_shift_mm_per_s": -0.22, "quadrupole_coupling_mm_per_s": -0.24, "Vzz_1e21_V_per_m2": -3.07, "asymmetry": 0, "Vzz_axis": "along c (along its bonds to Ru and V)"}}}, "ground_state": {"method": "r²SCAN", "program": "dft", "energy_above_hull_meV_per_atom": 6, "magnetic_order": "none"}, "notes_on_the_results": {"notes": ["By Löwdin's projections, Ru's d orbitals hold 7.41 electrons, and dxy + dx²−y² − (dxz + dyz)/2 − dz² is +0.02, with z along the axis of Vzz. These counts move charge from anions to cations, so they compare only between sites with like neighbours, and to about 0.03 electron. A positive imbalance makes Vzz more positive, but uneven p orbitals, which aren't counted, often outweigh it."]}, "run_times": {"this_property": ["r²SCAN single point with electric field gradients (5 atoms, 6,400 k-points): 10 s on 16 vCPUs (AMD EPYC).", "r²SCAN single point with electric field gradients (5 atoms, 2,700 k-points): 20 s on 4 vCPUs (AMD EPYC).", "r²SCAN single point (5 atoms, 1,600 k-points): 14 s on 4 vCPUs (AMD EPYC).", "Together these used 4.9 vCPU-minutes."]}}